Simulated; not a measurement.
{"material": "amorphous Al₅₂Ca₃₅Si₁₃ oxide", "nominal_atomic_percent": {"Al": 21.76, "Ca": 14.64, "O": 58.16, "Si": 5.44}, "how_its_cells_were_made": "The learned potential PET-MAD-S 1.6 cooled 6 melts of about 101 atoms (starting temperature 3200 to 3800 K) at 71 to 83 K/ps, with its pressure corrected to DFT's, to 45% of their starting temperature, and then to 300 K in a few ps. VASP, in r²SCAN+rVV10 without spin, then relaxed each glass's atoms and volume at 0 K. Springs kept the hot anions from pairing. So fast a quench leaves more disorder than a real glass has, and the composition may really crystallise or unmix.", "cell": "Number 6 of 6. One cell's values scatter about the glass's.", "atoms_in_the_cell": {"Al": 22, "Ca": 15, "O": 60, "Si": 6}, "structure": {"method": "A learned potential's quench, last relaxed in r²SCAN+rVV10 by our DFT code.", "cubic_cell_side_angstrom": 11.172, "positions_angstrom": {"Al": [[0.19, 0.85, 3.86], [11.13, 6.61, 3.72], [0.54, 6.37, 6.67], [0.89, 6.91, 1.24], [8.37, 4.32, 6.93], [8.36, 10.52, 9.26], [3.72, 4.31, 4.28], [10.36, 8.96, 7.96], [9.25, 5.24, 1.4], [7.18, 1.88, 8.73], [8.51, 10.38, 1.24], [4.9, 5.77, 9.43], [0.11, 4.03, 10.93], [5.86, 10.25, 11.16], [8.94, 7.25, 5.89], [0.88, 3.55, 5.19], [3.13, 1.34, 4.55], [1.18, 1.14, 0.85], [3.44, 6.42, 6.81], [5.65, 0.5, 6.43], [3.99, 7.95, 0.18], [11.08, 9.59, 10.84]], "Ca": [[1.56, 9.44, 2.42], [6.99, 7.92, 2.67], [1.36, 9.62, 5.83], [7.4, 4.51, 10.24], [8.02, 7.74, 10.5], [5.94, 5.84, 5.68], [5.46, 8.72, 8.62], [6.44, 2.43, 3.98], [1.65, 6.98, 9.55], [4.27, 3.0, 7.22], [3.03, 3.83, 0.79], [3.68, 7.19, 3.26], [9.15, 1.24, 6.02], [11.08, 0.92, 8.89], [5.82, 5.21, 1.61]], "O": [[2.33, 7.82, 0.63], [10.98, 8.46, 4.17], [1.74, 0.28, 4.51], [8.68, 9.02, 8.44], [6.71, 10.48, 9.66], [4.05, 1.12, 5.98], [10.61, 6.11, 2.07], [5.73, 1.38, 7.96], [11.02, 10.46, 7.36], [1.95, 7.26, 7.13], [0.77, 11.16, 10.72], [2.45, 3.06, 4.49], [1.13, 5.48, 0.03], [5.48, 0.62, 0.87], [9.36, 10.25, 10.8], [7.87, 6.2, 0.92], [4.74, 7.59, 6.8], [8.04, 6.05, 6.78], [7.08, 2.17, 10.47], [5.05, 7.34, 1.44], [8.69, 0.89, 8.47], [8.1, 3.88, 5.23], [10.46, 7.61, 6.76], [3.86, 7.12, 9.74], [0.41, 0.37, 2.21], [6.49, 6.56, 9.39], [1.5, 7.03, 2.96], [8.91, 4.17, 2.74], [0.3, 5.46, 8.14], [3.49, 5.8, 5.19], [11.13, 8.49, 0.99], [9.93, 3.53, 7.21], [2.95, 1.4, 0.98], [9.4, 6.21, 4.46], [1.32, 3.31, 6.92], [8.0, 0.85, 1.45], [6.39, 2.99, 1.73], [0.54, 5.39, 5.16], [3.65, 10.19, 2.03], [7.05, 0.97, 5.51], [3.86, 4.79, 2.64], [6.96, 5.69, 3.68], [5.1, 3.72, 5.19], [0.09, 8.6, 9.41], [8.94, 9.49, 2.68], [4.17, 5.2, 7.87], [10.92, 2.35, 4.65], [7.39, 3.56, 8.15], [9.6, 4.43, 11.06], [8.53, 8.76, 5.14], [5.66, 8.0, 4.46], [0.84, 2.83, 0.74], [10.13, 10.91, 4.56], [0.32, 3.15, 9.36], [3.3, 8.97, 4.99], [4.51, 9.43, 10.59], [4.33, 1.32, 3.23], [4.94, 4.55, 10.68], [5.44, 9.93, 6.5], [7.1, 9.38, 0.87]], "Si": [[6.81, 1.75, 0.84], [9.63, 9.42, 4.13], [0.17, 3.87, 7.93], [4.78, 8.75, 5.59], [8.36, 4.96, 4.01], [4.03, 0.53, 1.83]]}}, "density": {"method": "The volume that VASP's r²SCAN+rVV10 gave after the learned potential's quench.", "known_error": "It was 4% from the measured density (root mean square) in 45 oxide glasses and dense films.", "g_per_cm3": 2.77}, "thermal_conductivity": {"method": "Calculated by the harmonic theory of Allen and Feldman, in r²SCAN+rVV10 without spin, by our plane-wave PAW DFT code. That relaxed the cell's atoms again at its volume, to 0.003 eV/Å, and found its force constants by perturbation theory, at 500 eV and Γ. They were interpolated to 4×4×4 wavevectors, with the long-ranged forces of the Born charges. A mode's diffusivity sums its couplings to the others by the heat flux, and we gave that sum's delta function a Gaussian's standard deviation of 1.2 meV, which is four spacings of the lower half of the modes. The modes have Bose–Einstein statistics, and the structure is frozen at every temperature. Anharmonicity, the long free paths of sound waves, any electrons' heat and a film's interfaces are left out.", "known_error": "It usually reads low, and it failed its check on films. For about 55 bulk oxide glasses at room temperature, it gave a median 0.8 of the measured value, and 0.65 to 1.1 for eight in ten. About a quarter of those were measured as diffusivities, which we multiplied by our own heat capacities. For 19 oxide and nitride films the median was 0.8 too, but that range was 0.5 to 1.6, and it predicted the changes between one laboratory's films no better than assuming none. In–Zn and In–Ga–Zn oxides read 0.45 to 0.75, and no oxide of Hf or Zr could be checked. Other temperatures are nearly unchecked, and the cold values can be much lower still, as Si₃N₄'s was at 100 K.", "at_300_k_w_per_m_k": 0.959, "along_x_y_and_z_at_300_k_w_per_m_k": [0.917, 0.957, 1.0], "by_temperature_w_per_m_k": {"100 K": 0.475, "150 K": 0.672, "200 K": 0.804, "250 K": 0.895, "300 K": 0.959, "400 K": 1.04, "500 K": 1.09, "600 K": 1.12}}, "dielectric_response": {"method": "Perturbation theory in r²SCAN+rVV10 by our DFT code, on a shifted 2×2×2 mesh, with the ions' part from the harmonic modes at Γ. One soft mode can dominate that part in a cell.", "known_error": "These weren't themselves checked against measurements. In 356 oxide cells both constants were a median 2% above those of a method in VASP, whose static constant erred by about 25% against measured oxides. That one was 1.6 to 1.8 times too high for five of nine films with much La or Zr, and only 0.4 to 0.6 of the four highest measured constants, those of Nb₂O₅, SrTa₂O₆, LaLuO₃ and a bismuth borate.", "electronic_dielectric_constant": 2.68, "static_dielectric_constant": 8.46, "mean_born_charges_e": {"Al": 2.55, "Ca": 2.31, "O": -1.81, "Si": 3.0}}, "run_times": ["r²SCAN+rVV10 relaxation, perturbation theory with a field and Allen–Feldman sums in our DFT code (103 atoms): 511 s on 16 vCPUs (AMD EPYC)."]}